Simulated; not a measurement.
{"series": "Adatoms on bare NiSi(010), in the setting Pnma, whose b is the shortest axis", "what_changes": "the adatom", "about": "These values are gathered from the members' own records, and the series may have further members that aren't given here. A pair of members is compared in the methods that have both. The methods disagree on it if two put it in opposite orders, each by more than any stated margin, and it's otherwise too close to tell if one is within that margin. Signs are counted likewise. A percentage is null where the mean size is within the margin. Agreement between methods doesn't show that they're right.", "quantities": [{"quantity": "barrier for hopping, in the easiest direction, in eV", "methods_and_checks": ["Plane-wave PAW in the DFT code. Sites and paths were searched on a learned potential that was corrected to each member's first method, and were converged in every semilocal one, while any hybrid's values are single points. A barrier for hopping is the highest saddle on the lowest route that was found from the adatom's lowest site to a copy of it, less that site's energy. On flat faces, mostly of metals, r²SCAN+rVV10's barriers have a median error of 26% against 87 measurements, which misses our mark of 20%. Only 9 of them weren't on metals."], "members": [{"member": "H", "note": "Its own record lists a doubt.", "r²SCAN+rVV10": 0.734, "rev-vdW-DF2": 0.65, "RPBE": 0.71}, {"member": "C", "note": "Its own record lists a doubt.", "r²SCAN+rVV10": 1.327, "rev-vdW-DF2": 1.091, "RPBE": 0.86}, {"member": "N", "note": "Its own record lists a doubt.", "r²SCAN+rVV10": 1.807, "rev-vdW-DF2": 1.577, "RPBE": 1.591}, {"member": "O", "note": "Its own record lists a doubt.", "r²SCAN+rVV10": 1.226, "rev-vdW-DF2": 1.099}, {"member": "F", "note": "Its own record lists a doubt.", "r²SCAN+rVV10": 1.034, "rev-vdW-DF2": 0.87, "RPBE": 1.03}, {"member": "Na", "r²SCAN+rVV10": 0.213, "rev-vdW-DF2": 0.19, "RPBE": 0.171}, {"member": "Mg", "note": "Its own record lists a doubt.", "r²SCAN+rVV10": 0.577, "rev-vdW-DF2": 0.513, "RPBE": 0.536}, {"member": "Al", "note": "Its own record lists a doubt.", "r²SCAN+rVV10": 0.869, "rev-vdW-DF2": 0.766, "RPBE": 0.823}, {"member": "Si", "note": "Its own record lists a doubt.", "r²SCAN+rVV10": 1.05, "rev-vdW-DF2": 0.939, "RPBE": 0.984}, {"member": "P", "note": "Its own record lists a doubt.", "r²SCAN+rVV10": 0.895, "rev-vdW-DF2": 0.772, "RPBE": 0.73}, {"member": "S", "note": "Its own record lists a doubt.", "r²SCAN+rVV10": 0.783, "rev-vdW-DF2": 0.625, "RPBE": 0.514}, {"member": "Cl", "note": "Its own record lists a doubt.", "r²SCAN+rVV10": 0.475, "rev-vdW-DF2": 0.364, "RPBE": 0.454}, {"member": "V", "note": "Its own record lists a doubt, and the adatom is only metastable on the surface. A rearranged structure has an adsorption energy of -5.16 eV in r²SCAN+rVV10.", "r²SCAN+rVV10": 1.354, "rev-vdW-DF2": 1.438, "RPBE": 1.308}, {"member": "Cr", "note": "Its own record lists a doubt, and the adatom is only metastable on the surface. A rearranged structure has an adsorption energy of -3.91 eV in r²SCAN+rVV10.", "r²SCAN+rVV10": 0.882, "rev-vdW-DF2": 0.977, "RPBE": 0.842}, {"member": "Mn", "note": "Its own record lists a doubt.", "r²SCAN+rVV10": 0.816, "rev-vdW-DF2": 0.912, "RPBE": 0.793}, {"member": "Fe", "note": "Its own record lists a doubt.", "r²SCAN+rVV10": 1.015, "rev-vdW-DF2": 1.278, "RPBE": 1.049}, {"member": "Co", "note": "Its own record lists a doubt.", "r²SCAN+rVV10": 1.202, "rev-vdW-DF2": 1.478, "RPBE": 1.265}, {"member": "Ni", "note": "Its own record lists a doubt.", "r²SCAN+rVV10": 1.276, "rev-vdW-DF2": 1.037, "RPBE": 0.976}, {"member": "Cu", "note": "Its own record lists a doubt, and the adatom is only metastable on the surface. A rearranged structure has an adsorption energy of -4.43 eV in r²SCAN+rVV10.", "r²SCAN+rVV10": 0.584, "rev-vdW-DF2": 0.481, "RPBE": 0.391}, {"member": "Zn", "note": "Its own record lists a doubt.", "r²SCAN+rVV10": 0.312, "rev-vdW-DF2": 0.289, "RPBE": 0.266}, {"member": "Ga", "note": "Its own record lists a doubt.", "r²SCAN+rVV10": 0.547, "rev-vdW-DF2": 0.502, "RPBE": 0.499}, {"member": "Ge", "note": "Its own record lists a doubt.", "r²SCAN+rVV10": 0.793, "rev-vdW-DF2": 0.711, "RPBE": 0.718}, {"member": "Nb", "note": "Its own record lists a doubt, and the adatom is only metastable on the surface.", "r²SCAN+rVV10": 1.999, "rev-vdW-DF2": 1.993, "RPBE": 1.949}, {"member": "Mo", "note": "Its own record lists a doubt.", "r²SCAN+rVV10": 1.783, "rev-vdW-DF2": 2.069, "RPBE": 1.815}, {"member": "Ru", "note": "Its own record lists a doubt.", "r²SCAN+rVV10": 1.889, "rev-vdW-DF2": 1.893, "RPBE": 1.765}, {"member": "Rh", "note": "Its own record lists a doubt.", "r²SCAN+rVV10": 1.349, "rev-vdW-DF2": 1.222, "RPBE": 1.12}, {"member": "Pd", "note": "Its own record lists a doubt.", "r²SCAN+rVV10": 0.578, "rev-vdW-DF2": 0.499, "RPBE": 0.425}, {"member": "Ag", "r²SCAN+rVV10": 0.267, "rev-vdW-DF2": 0.23, "RPBE": 0.135}, {"member": "In", "note": "Its own record lists a doubt.", "r²SCAN+rVV10": 0.489, "rev-vdW-DF2": 0.43, "RPBE": 0.38}, {"member": "Sn", "note": "Its own record lists a doubt.", "r²SCAN+rVV10": 0.724, "rev-vdW-DF2": 0.619, "RPBE": 0.589}, {"member": "Sb", "note": "Its own record lists a doubt.", "r²SCAN+rVV10": 0.529, "rev-vdW-DF2": 0.465, "RPBE": 0.459}, {"member": "W", "r²SCAN+rVV10": 2.406, "rev-vdW-DF2": 2.492, "RPBE": 2.359}, {"member": "Re", "note": "Its own record lists a doubt.", "r²SCAN+rVV10": 2.479, "rev-vdW-DF2": 2.523, "RPBE": 2.382}, {"member": "Os", "note": "Its own record lists a doubt.", "r²SCAN+rVV10": 1.625, "rev-vdW-DF2": 1.39, "RPBE": 1.487}, {"member": "Ir", "note": "Its own record lists a doubt, and the adatom is only metastable on the surface. A rearranged structure has an adsorption energy of -8.39 eV in r²SCAN+rVV10.", "r²SCAN+rVV10": 1.832, "rev-vdW-DF2": 1.615, "RPBE": 1.602}, {"member": "Pt", "note": "Its own record lists a doubt.", "r²SCAN+rVV10": 0.784, "rev-vdW-DF2": 0.648, "RPBE": 0.544}, {"member": "Au", "note": "Its own record lists a doubt.", "r²SCAN+rVV10": 0.16, "rev-vdW-DF2": 0.146, "RPBE": 0.108}, {"member": "Pb", "note": "Its own record lists a doubt.", "r²SCAN+rVV10": 0.573, "rev-vdW-DF2": 0.504, "RPBE": 0.444}, {"member": "Bi", "note": "Its own record lists a doubt.", "r²SCAN+rVV10": 0.448, "rev-vdW-DF2": 0.444, "RPBE": 0.416}], "agreement": {"margin": 0.02, "all methods": {"on_each_member's_sign": {"agree": 39, "disagree": 0}, "on_each_pair's_order": {"agree": 666, "disagree": 45, "too_close_to_tell": 30}}, "rev-vdW-DF2 against r²SCAN+rVV10": {"on_each_member's_sign": {"agree": 39, "disagree": 0}, "on_each_pair's_order": {"agree": 690, "disagree": 25, "too_close_to_tell": 26}, "mean_difference": -0.0498, "mean_absolute_difference_as_percent_of_the_mean_size": 11.1, "mean_absolute_difference_in_changes_between_members_as_percent_of_their_mean_size": 21.3}, "RPBE against r²SCAN+rVV10": {"on_each_member's_sign": {"agree": 38, "disagree": 0}, "on_each_pair's_order": {"agree": 643, "disagree": 30, "too_close_to_tell": 30}, "mean_difference": -0.104, "mean_absolute_difference_as_percent_of_the_mean_size": 11.0, "mean_absolute_difference_in_changes_between_members_as_percent_of_their_mean_size": 16.8}}}, {"quantity": "barrier for hopping, in any other direction, in eV", "methods_and_checks": ["Plane-wave PAW in the DFT code. Sites and paths were searched on a learned potential that was corrected to each member's first method, and were converged in every semilocal one, while any hybrid's values are single points. A barrier for hopping is the highest saddle on the lowest route that was found from the adatom's lowest site to a copy of it, less that site's energy. On flat faces, mostly of metals, r²SCAN+rVV10's barriers have a median error of 26% against 87 measurements, which misses our mark of 20%. Only 9 of them weren't on metals."], "members": [{"member": "H", "note": "Its own record lists a doubt.", "r²SCAN+rVV10": 0.763, "rev-vdW-DF2": 0.673, "RPBE": 0.751}, {"member": "C", "note": "Its own record lists a doubt.", "r²SCAN+rVV10": 1.892, "rev-vdW-DF2": 1.595, "RPBE": 1.47}, {"member": "N", "note": "Its own record lists a doubt.", "r²SCAN+rVV10": 2.325, "rev-vdW-DF2": 2.131, "RPBE": 1.787}, {"member": "O", "note": "Its own record lists a doubt.", "r²SCAN+rVV10": 2.923, "rev-vdW-DF2": 2.711, "RPBE": 2.51}, {"member": "F", "note": "Its own record lists a doubt.", "r²SCAN+rVV10": 2.167, "rev-vdW-DF2": 1.99, "RPBE": 2.016}, {"member": "Mg", "note": "Its own record lists a doubt.", "r²SCAN+rVV10": 1.078, "rev-vdW-DF2": 0.881, "RPBE": 0.978}, {"member": "Al", "note": "Its own record lists a doubt.", "r²SCAN+rVV10": 1.419, "rev-vdW-DF2": 1.135, "RPBE": 1.269}, {"member": "Si", "note": "Its own record lists a doubt.", "r²SCAN+rVV10": 1.342, "rev-vdW-DF2": 1.099, "RPBE": 1.218}, {"member": "P", "note": "Its own record lists a doubt.", "r²SCAN+rVV10": 1.387, "rev-vdW-DF2": 1.156, "RPBE": 1.07}, {"member": "S", "note": "Its own record lists a doubt.", "r²SCAN+rVV10": 1.554, "rev-vdW-DF2": 1.317, "RPBE": 1.116}, {"member": "Cl", "note": "Its own record lists a doubt.", "r²SCAN+rVV10": 0.937, "rev-vdW-DF2": 0.828, "RPBE": 0.956}, {"member": "V", "note": "Its own record lists a doubt, and the adatom is only metastable on the surface. A rearranged structure has an adsorption energy of -5.16 eV in r²SCAN+rVV10.", "r²SCAN+rVV10": 1.881, "rev-vdW-DF2": 1.968, "RPBE": 1.909}, {"member": "Cr", "note": "Its own record lists a doubt, and the adatom is only metastable on the surface. A rearranged structure has an adsorption energy of -3.91 eV in r²SCAN+rVV10.", "r²SCAN+rVV10": 1.442, "rev-vdW-DF2": 1.492, "RPBE": 1.415}, {"member": "Mn", "note": "Its own record lists a doubt.", "r²SCAN+rVV10": 1.397, "rev-vdW-DF2": 1.406, "RPBE": 1.33}, {"member": "Fe", "note": "Its own record lists a doubt.", "r²SCAN+rVV10": 1.7, "rev-vdW-DF2": 1.93, "RPBE": 1.748}, {"member": "Co", "note": "Its own record lists a doubt.", "r²SCAN+rVV10": 1.983, "rev-vdW-DF2": 2.414, "RPBE": 2.175}, {"member": "Ni", "note": "Its own record lists a doubt.", "r²SCAN+rVV10": 2.328, "rev-vdW-DF2": 2.103, "RPBE": 2.019}, {"member": "Cu", "note": "Its own record lists a doubt, and the adatom is only metastable on the surface. A rearranged structure has an adsorption energy of -4.43 eV in r²SCAN+rVV10.", "r²SCAN+rVV10": 1.357, "rev-vdW-DF2": 1.13, "RPBE": 1.097}, {"member": "Zn", "note": "Its own record lists a doubt.", "r²SCAN+rVV10": 1.072, "rev-vdW-DF2": 0.831, "RPBE": 0.847}, {"member": "Ga", "note": "Its own record lists a doubt.", "r²SCAN+rVV10": 1.041, "rev-vdW-DF2": 0.78, "RPBE": 0.817}, {"member": "Ge", "note": "Its own record lists a doubt.", "r²SCAN+rVV10": 1.033, "rev-vdW-DF2": 0.833, "RPBE": 0.902}, {"member": "Nb", "note": "Its own record lists a doubt, and the adatom is only metastable on the surface.", "r²SCAN+rVV10": 2.543, "rev-vdW-DF2": 2.495, "RPBE": 2.701}, {"member": "Mo", "note": "Its own record lists a doubt.", "r²SCAN+rVV10": 2.716, "rev-vdW-DF2": 3.002, "RPBE": 2.782}, {"member": "Ru", "note": "Its own record lists a doubt.", "r²SCAN+rVV10": 3.311, "rev-vdW-DF2": 3.364, "RPBE": 3.163}, {"member": "Rh", "note": "Its own record lists a doubt.", "r²SCAN+rVV10": 3.013, "rev-vdW-DF2": 2.778, "RPBE": 2.611}, {"member": "Pd", "note": "Its own record lists a doubt.", "r²SCAN+rVV10": 1.806, "rev-vdW-DF2": 1.639, "RPBE": 1.479}, {"member": "Ag", "r²SCAN+rVV10": 0.757, "rev-vdW-DF2": 0.674, "RPBE": 0.597}, {"member": "In", "note": "Its own record lists a doubt.", "r²SCAN+rVV10": 0.784, "rev-vdW-DF2": 0.578, "RPBE": 0.546}, {"member": "Sn", "note": "Its own record lists a doubt.", "r²SCAN+rVV10": 0.821, "rev-vdW-DF2": 0.673, "RPBE": 0.697}, {"member": "Sb", "note": "Its own record lists a doubt.", "r²SCAN+rVV10": 0.774, "rev-vdW-DF2": 0.639, "RPBE": 0.677}, {"member": "Os", "note": "Its own record lists a doubt.", "r²SCAN+rVV10": 2.464, "rev-vdW-DF2": 2.363, "RPBE": 2.308}, {"member": "Ir", "note": "Its own record lists a doubt, and the adatom is only metastable on the surface. A rearranged structure has an adsorption energy of -8.39 eV in r²SCAN+rVV10.", "r²SCAN+rVV10": 3.136, "rev-vdW-DF2": 2.832, "RPBE": 2.886}, {"member": "Pt", "note": "Its own record lists a doubt.", "r²SCAN+rVV10": 2.439, "rev-vdW-DF2": 2.168, "RPBE": 2.018}, {"member": "Au", "note": "Its own record lists a doubt.", "r²SCAN+rVV10": 1.262, "rev-vdW-DF2": 1.12, "RPBE": 1.04}, {"member": "Pb", "note": "Its own record lists a doubt.", "r²SCAN+rVV10": 0.676, "rev-vdW-DF2": 0.58, "RPBE": 0.57}, {"member": "Bi", "note": "Its own record lists a doubt.", "r²SCAN+rVV10": 0.671, "rev-vdW-DF2": 0.601, "RPBE": 0.636}], "agreement": {"margin": 0.02, "all methods": {"on_each_member's_sign": {"agree": 36, "disagree": 0}, "on_each_pair's_order": {"agree": 576, "disagree": 37, "too_close_to_tell": 17}}, "rev-vdW-DF2 against r²SCAN+rVV10": {"on_each_member's_sign": {"agree": 36, "disagree": 0}, "on_each_pair's_order": {"agree": 590, "disagree": 20, "too_close_to_tell": 20}, "mean_difference": -0.119, "mean_absolute_difference_as_percent_of_the_mean_size": 10.9, "mean_absolute_difference_in_changes_between_members_as_percent_of_their_mean_size": 19.4}, "RPBE against r²SCAN+rVV10": {"on_each_member's_sign": {"agree": 36, "disagree": 0}, "on_each_pair's_order": {"agree": 584, "disagree": 29, "too_close_to_tell": 17}, "mean_difference": -0.169, "mean_absolute_difference_as_percent_of_the_mean_size": 11.8, "mean_absolute_difference_in_changes_between_members_as_percent_of_their_mean_size": 22.2}}}, {"quantity": "adsorption energy, in eV", "methods_and_checks": ["Plane-wave PAW in the DFT code. Sites and paths were searched on a learned potential that was corrected to each member's first method, and were converged in every semilocal one, while any hybrid's values are single points. An adsorption energy is from the clean slab and the free atom, and is negative where the atom binds. Against 26 measured adsorption energies of metal atoms, nearly all on metals, r²SCAN+rVV10's median error is 26% (0.53 eV; always guessing the measured median gives 15%), and it binds too strongly in 21. That misses our mark of 10%."], "members": [{"member": "H", "note": "Its own record lists a doubt.", "r²SCAN+rVV10": -2.982, "rev-vdW-DF2": -2.932, "RPBE": -2.719}, {"member": "B", "note": "Its own record lists a doubt.", "r²SCAN+rVV10": -6.042, "rev-vdW-DF2": -5.861, "RPBE": -5.558}, {"member": "C", "note": "Its own record lists a doubt.", "r²SCAN+rVV10": -6.944, "rev-vdW-DF2": -6.932, "RPBE": -6.244}, {"member": "N", "note": "Its own record lists a doubt.", "r²SCAN+rVV10": -5.975, "rev-vdW-DF2": -6.173, "RPBE": -5.403}, {"member": "O", "note": "Its own record lists a doubt.", "r²SCAN+rVV10": -6.611, "rev-vdW-DF2": -6.719, "RPBE": -5.964}, {"member": "F", "note": "Its own record lists a doubt.", "r²SCAN+rVV10": -5.542, "rev-vdW-DF2": -5.548, "RPBE": -5.132}, {"member": "Na", "r²SCAN+rVV10": -2.375, "rev-vdW-DF2": -2.169, "RPBE": -1.967}, {"member": "Mg", "note": "Its own record lists a doubt.", "r²SCAN+rVV10": -2.691, "rev-vdW-DF2": -2.221, "RPBE": -2.0}, {"member": "Al", "note": "Its own record lists a doubt.", "r²SCAN+rVV10": -4.513, "rev-vdW-DF2": -4.076, "RPBE": -3.8}, {"member": "Si", "note": "Its own record lists a doubt.", "r²SCAN+rVV10": -5.431, "rev-vdW-DF2": -5.141, "RPBE": -4.784}, {"member": "P", "note": "Its own record lists a doubt.", "r²SCAN+rVV10": -4.892, "rev-vdW-DF2": -4.781, "RPBE": -4.17}, {"member": "S", "note": "Its own record lists a doubt.", "r²SCAN+rVV10": -5.287, "rev-vdW-DF2": -5.117, "RPBE": -4.364}, {"member": "Cl", "note": "Its own record lists a doubt.", "r²SCAN+rVV10": -3.874, "rev-vdW-DF2": -3.712, "RPBE": -3.34}, {"member": "Ti", "note": "Its own record lists a doubt, and the adatom is only metastable on the surface. A rearranged structure has an adsorption energy of -5.64 eV in r²SCAN+rVV10.", "r²SCAN+rVV10": -5.518, "rev-vdW-DF2": -5.88, "RPBE": -5.346}, {"member": "V", "note": "Its own record lists a doubt, and the adatom is only metastable on the surface. A rearranged structure has an adsorption energy of -5.16 eV in r²SCAN+rVV10.", "r²SCAN+rVV10": -4.986, "rev-vdW-DF2": -5.228, "RPBE": -4.667}, {"member": "Cr", "note": "Its own record lists a doubt, and the adatom is only metastable on the surface. A rearranged structure has an adsorption energy of -3.91 eV in r²SCAN+rVV10.", "r²SCAN+rVV10": -3.715, "rev-vdW-DF2": -3.819, "RPBE": -3.296}, {"member": "Mn", "note": "Its own record lists a doubt.", "r²SCAN+rVV10": -3.929, "rev-vdW-DF2": -3.859, "RPBE": -3.407}, {"member": "Fe", "note": "Its own record lists a doubt.", "r²SCAN+rVV10": -4.725, "rev-vdW-DF2": -4.938, "RPBE": -4.229}, {"member": "Co", "note": "Its own record lists a doubt.", "r²SCAN+rVV10": -5.031, "rev-vdW-DF2": -5.438, "RPBE": -4.625}, {"member": "Ni", "note": "Its own record lists a doubt.", "r²SCAN+rVV10": -5.393, "rev-vdW-DF2": -5.421, "RPBE": -4.715}, {"member": "Cu", "note": "Its own record lists a doubt, and the adatom is only metastable on the surface. A rearranged structure has an adsorption energy of -4.43 eV in r²SCAN+rVV10.", "r²SCAN+rVV10": -4.253, "rev-vdW-DF2": -3.694, "RPBE": -3.202}, {"member": "Zn", "note": "Its own record lists a doubt.", "r²SCAN+rVV10": -2.071, "rev-vdW-DF2": -1.506, "RPBE": -1.172}, {"member": "Ga", "note": "Its own record lists a doubt.", "r²SCAN+rVV10": -3.845, "rev-vdW-DF2": -3.456, "RPBE": -3.039}, {"member": "Ge", "note": "Its own record lists a doubt.", "r²SCAN+rVV10": -4.808, "rev-vdW-DF2": -4.566, "RPBE": -4.07}, {"member": "Y", "note": "Its own record lists a doubt, and the adatom is only metastable on the surface. A rearranged structure has an adsorption energy of -6.38 eV in r²SCAN+rVV10.", "r²SCAN+rVV10": -6.166, "rev-vdW-DF2": -5.864, "RPBE": -5.308}, {"member": "Zr", "note": "Its own record lists a doubt, and the adatom is only metastable on the surface. A rearranged structure has an adsorption energy of -7.19 eV in r²SCAN+rVV10.", "r²SCAN+rVV10": -6.828, "rev-vdW-DF2": -7.035, "RPBE": -6.384}, {"member": "Nb", "note": "Its own record lists a doubt, and the adatom is only metastable on the surface.", "r²SCAN+rVV10": -6.54, "rev-vdW-DF2": -6.998, "RPBE": -6.165}, {"member": "Mo", "note": "Its own record lists a doubt.", "r²SCAN+rVV10": -5.262, "rev-vdW-DF2": -5.949, "RPBE": -4.987}, {"member": "Ru", "note": "Its own record lists a doubt.", "r²SCAN+rVV10": -7.02, "rev-vdW-DF2": -7.331, "RPBE": -6.337}, {"member": "Rh", "note": "Its own record lists a doubt.", "r²SCAN+rVV10": -6.846, "rev-vdW-DF2": -6.996, "RPBE": -6.025}, {"member": "Pd", "note": "Its own record lists a doubt.", "r²SCAN+rVV10": -5.341, "rev-vdW-DF2": -4.859, "RPBE": -4.034}, {"member": "Ag", "r²SCAN+rVV10": -3.114, "rev-vdW-DF2": -2.784, "RPBE": -2.174}, {"member": "In", "note": "Its own record lists a doubt.", "r²SCAN+rVV10": -3.461, "rev-vdW-DF2": -3.147, "RPBE": -2.624}, {"member": "Sn", "note": "Its own record lists a doubt.", "r²SCAN+rVV10": -4.389, "rev-vdW-DF2": -4.188, "RPBE": -3.61}, {"member": "Sb", "note": "Its own record lists a doubt.", "r²SCAN+rVV10": -3.848, "rev-vdW-DF2": -3.832, "RPBE": -3.18}, {"member": "Hf", "note": "Its own record lists a doubt, and the adatom is only metastable on the surface. A rearranged structure has an adsorption energy of -7.60 eV in r²SCAN+rVV10.", "r²SCAN+rVV10": -7.149, "rev-vdW-DF2": -6.828, "RPBE": -6.26}, {"member": "Ta", "note": "Its own record lists a doubt, and the adatom is only metastable on the surface. A rearranged structure has an adsorption energy of -7.89 eV in r²SCAN+rVV10.", "r²SCAN+rVV10": -7.633, "rev-vdW-DF2": -7.551, "RPBE": -6.851}, {"member": "W", "r²SCAN+rVV10": -6.832, "rev-vdW-DF2": -7.312, "RPBE": -6.327}, {"member": "Re", "note": "Its own record lists a doubt.", "r²SCAN+rVV10": -7.009, "rev-vdW-DF2": -7.052, "RPBE": -6.172}, {"member": "Os", "note": "Its own record lists a doubt.", "r²SCAN+rVV10": -8.154, "rev-vdW-DF2": -8.212, "RPBE": -7.258}, {"member": "Ir", "note": "Its own record lists a doubt, and the adatom is only metastable on the surface. A rearranged structure has an adsorption energy of -8.39 eV in r²SCAN+rVV10.", "r²SCAN+rVV10": -8.2, "rev-vdW-DF2": -8.197, "RPBE": -7.175}, {"member": "Pt", "note": "Its own record lists a doubt.", "r²SCAN+rVV10": -7.113, "rev-vdW-DF2": -6.79, "RPBE": -5.848}, {"member": "Au", "note": "Its own record lists a doubt.", "r²SCAN+rVV10": -4.079, "rev-vdW-DF2": -3.723, "RPBE": -2.997}, {"member": "Pb", "note": "Its own record lists a doubt.", "r²SCAN+rVV10": -4.0, "rev-vdW-DF2": -3.921, "RPBE": -3.307}, {"member": "Bi", "note": "Its own record lists a doubt.", "r²SCAN+rVV10": -3.467, "rev-vdW-DF2": -3.635, "RPBE": -2.943}], "agreement": {"margin": 0.02, "all methods": {"on_each_member's_sign": {"agree": 45, "disagree": 0}, "on_each_pair's_order": {"agree": 904, "disagree": 76, "too_close_to_tell": 10}}, "rev-vdW-DF2 against r²SCAN+rVV10": {"on_each_member's_sign": {"agree": 45, "disagree": 0}, "on_each_pair's_order": {"agree": 916, "disagree": 57, "too_close_to_tell": 17}, "mean_difference": 0.0554, "mean_absolute_difference_as_percent_of_the_mean_size": 4.7, "mean_absolute_difference_in_changes_between_members_as_percent_of_their_mean_size": 18.6}, "RPBE against r²SCAN+rVV10": {"on_each_member's_sign": {"agree": 45, "disagree": 0}, "on_each_pair's_order": {"agree": 925, "disagree": 55, "too_close_to_tell": 10}, "mean_difference": 0.682, "mean_absolute_difference_as_percent_of_the_mean_size": 13.1, "mean_absolute_difference_in_changes_between_members_as_percent_of_their_mean_size": 16.1}}}]}